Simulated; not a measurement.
{"formula": "YAs3S6", "space_group": "P2_1/m", "property": "electric field gradients and quadrupole couplings", "method": {"name": "r²SCAN+rVV10", "program": "dft", "known_error": "In our tests on 74 crystals, 83 quadrupole couplings of various elements lay typically 10% from the measured ones, and within 25% four times in five, though small ones can be far off."}, "notes": ["The gradients are for atoms at rest. Vzz is the tensor's principal value of largest size. A coupling is the size of eQVzz/h, for the isotope's tabulated quadrupole moment Q (Stone, IAEA, INDC(NDS)-0833, 2021). A site's number counts its element's sites in the structure's order."], "caution": "Some of these results are doubtful; see the notes after them.", "values": {"sites": {"Y": {"Vzz_1e21_V_per_m2": -1.45, "asymmetry": 0.77}, "As1": {"Vzz_1e21_V_per_m2": -11.2, "asymmetry": 0.22, "Vzz_axis": "at 50° to its shortest bond (to S)", "isotope": "75As", "quadrupole_coupling_size_MHz": 84.2, "highest_NQR_line_MHz": 42.4}, "As2": {"Vzz_1e21_V_per_m2": -14.8, "asymmetry": 0.0, "Vzz_axis": "at 39° to its shortest bond (to S)", "isotope": "75As", "quadrupole_coupling_size_MHz": 111, "highest_NQR_line_MHz": 55.7}, "As3": {"Vzz_1e21_V_per_m2": -16.8, "asymmetry": 0.09, "Vzz_axis": "towards a neighbouring S", "isotope": "75As", "quadrupole_coupling_size_MHz": 126, "highest_NQR_line_MHz": 63.1}, "S1": {"Vzz_1e21_V_per_m2": 6.37, "asymmetry": 0.86, "isotope": "33S", "quadrupole_coupling_size_MHz": 10.7, "highest_NQR_line_MHz": 5.97}, "S2": {"Vzz_1e21_V_per_m2": -17.1, "asymmetry": 0.56, "isotope": "33S", "quadrupole_coupling_size_MHz": 28.8, "highest_NQR_line_MHz": 15.1}, "S3": {"Vzz_1e21_V_per_m2": -17.3, "asymmetry": 0.58, "isotope": "33S", "quadrupole_coupling_size_MHz": 29.0, "highest_NQR_line_MHz": 15.3}, "S4": {"Vzz_1e21_V_per_m2": 13.4, "asymmetry": 0.46, "isotope": "33S", "quadrupole_coupling_size_MHz": 22.4, "highest_NQR_line_MHz": 11.6}, "S5": {"Vzz_1e21_V_per_m2": 15.2, "asymmetry": 0.37, "isotope": "33S", "quadrupole_coupling_size_MHz": 25.5, "highest_NQR_line_MHz": 13.0}, "S6": {"Vzz_1e21_V_per_m2": -5.93, "asymmetry": 0.77, "isotope": "33S", "quadrupole_coupling_size_MHz": 9.95, "highest_NQR_line_MHz": 5.45}}}, "structure": {"cell": {"a": 11.205, "b": 3.626, "c": 11.377, "beta": 104.48}, "sites": [["Y", "2e", 0.1861, 0.25, 0.0307], ["As", "2e", 0.3332, 0.25, 0.4391], ["As", "2e", 0.6077, 0.25, 0.1491], ["As", "2e", 0.9508, 0.25, 0.7087], ["S", "2e", 0.1268, 0.25, 0.4452], ["S", "2e", 0.2525, 0.25, 0.7938], ["S", "2e", 0.6105, 0.25, 0.425], ["S", "2e", 0.619, 0.25, 0.9531], ["S", "2e", 0.7759, 0.25, 0.7728], ["S", "2e", 0.9683, 0.25, 0.1145]], "relaxed_in": "r²SCAN+rVV10", "starting_structure": "a guess, made by putting other elements into a known structure and scaling its cell"}, "ground_state": {"method": "r²SCAN+rVV10", "program": "dft", "energy_above_hull_meV_per_atom": 43, "magnetic_order": "none"}, "notes_on_the_results": {"notes": ["By Löwdin's projections, As1's p orbital along the axis of Vzz holds 0.98 electrons, and the two across it 0.81 each on average; As2's p orbital along the axis of Vzz holds 1.01 electrons, and the two across it 0.81 each on average; As3's p orbital along the axis of Vzz holds 0.94 electrons, and the two across it 0.82 each on average. These counts move charge from anions to cations, so they compare only between sites with like neighbours, and to about 0.03 electron. In our tests an imbalance of under 0.2 electron followed the gradient poorly.", "Where the asymmetry is near 1, Vzz's sign and axis say little.", "The remaining notes are on the crystal's structure and ground state.", "At its size, the gap in r²SCAN+rVV10 is typically 20 to 40% too narrow, by our tests, and can be under half the real one."]}, "run_times": {"this_property": ["r²SCAN+rVV10 single point with electric field gradients (20 atoms, 90 k-points): 13 s on 16 vCPUs (AMD EPYC).", "r²SCAN+rVV10 single point (20 atoms, 90 k-points): 17 s on 16 vCPUs (AMD EPYC).", "Together these used 8.0 vCPU-minutes."]}}